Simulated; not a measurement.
{"series": "Core levels after adsorption of HI on bare silicides and aluminides", "what_changes": "the compound", "about": "These values are gathered from the members' own records, and the series may have further members that aren't given here. A pair of members is compared in the methods that have both. The methods disagree on it if two put it in opposite orders, each by more than any stated margin, and it's otherwise too close to tell if one is within that margin. Signs are counted likewise. A percentage is null where the mean size is within the margin. Agreement between methods doesn't show that they're right.", "quantities": [{"quantity": "I 3d5/2 binding energy from the Fermi level, in eV", "methods_and_checks": ["Plane-wave PAW DFT in VASP 6.6.1, as the difference of total energies with and without a core hole, corrected on a surface for the hole's periodic images. Each functional takes the same structure, which r²SCAN+rVV10 in our DFT code relaxed, mostly from a learned potential's proposal. Each element's binding energies are tied to one measured line, so the functionals' agreement on their size shows little, and it's their changes between members that test them. The runs have a frozen core, and on our test molecules r²SCAN's 2p shifts of Al, Si, P and S were on average 6 to 7% larger than all-electron PySCF's, by up to 0.6 eV, and some metals' were off by as large a share or more. A small shift whose initial- and final-state parts nearly cancel can be off by a larger one. A member with unlike atoms of an element gives the sort that its note names. Unless the quantity names an element, that atom can be of another element from one member to the next, as the one that binds comes first. Outside metals each face has its own zero, its vacuum level, so a change of binding energy between faces includes that of their potentials, and spectra wouldn't show it as it stands. Members can differ in their site and coverage, and their own records have the known errors."], "members": [{"member": "bare CoSi₂(111), ending in a Si–Co–Si trilayer", "note": "3d5/2 of I in HI, bonded to H, and to Co of the surface; its sort is unchecked against measurements", "r²SCAN": 620.81, "RPBE": 620.78, "PBEsol": 620.77}, {"member": "bare NiSi(010), in the setting Pnma, whose b is the shortest axis", "note": "3d5/2 of I in HI, bonded to H, and to Ni of the surface; its sort is unchecked against measurements", "r²SCAN": 620.9, "RPBE": 620.82, "PBEsol": 620.8}, {"member": "bare RuAl(110)", "note": "3d5/2 of I in HI, bonded to H, and to 2 Ru of the surface; its sort is unchecked against measurements", "r²SCAN": 621.03, "RPBE": 620.97, "PBEsol": 620.96}], "agreement": {"margin": 0.1, "all methods": {"on_each_member's_sign": {"agree": 3, "disagree": 0}, "on_each_pair's_order": {"agree": 2, "disagree": 0, "too_close_to_tell": 1}}, "RPBE against r²SCAN": {"on_each_member's_sign": {"agree": 3, "disagree": 0}, "on_each_pair's_order": {"agree": 2, "disagree": 0, "too_close_to_tell": 1}, "mean_difference": -0.0567, "mean_absolute_difference_as_percent_of_the_mean_size": 0.0, "mean_absolute_difference_in_changes_between_members_as_percent_of_their_mean_size": 22.7}, "PBEsol against r²SCAN": {"on_each_member's_sign": {"agree": 3, "disagree": 0}, "on_each_pair's_order": {"agree": 2, "disagree": 0, "too_close_to_tell": 1}, "mean_difference": -0.07, "mean_absolute_difference_as_percent_of_the_mean_size": 0.0, "mean_absolute_difference_in_changes_between_members_as_percent_of_their_mean_size": 27.3}}}, {"quantity": "shift from free HI's I bonded to H, in eV", "methods_and_checks": ["Plane-wave PAW DFT in VASP 6.6.1, as the difference of total energies with and without a core hole, corrected on a surface for the hole's periodic images. Each functional takes the same structure, which r²SCAN+rVV10 in our DFT code relaxed, mostly from a learned potential's proposal. Each element's binding energies are tied to one measured line, so the functionals' agreement on their size shows little, and it's their changes between members that test them. The runs have a frozen core, and on our test molecules r²SCAN's 2p shifts of Al, Si, P and S were on average 6 to 7% larger than all-electron PySCF's, by up to 0.6 eV, and some metals' were off by as large a share or more. A small shift whose initial- and final-state parts nearly cancel can be off by a larger one. A member with unlike atoms of an element gives the sort that its note names. Unless the quantity names an element, that atom can be of another element from one member to the next, as the one that binds comes first. Outside metals each face has its own zero, its vacuum level, so a change of binding energy between faces includes that of their potentials, and spectra wouldn't show it as it stands. Members can differ in their site and coverage, and their own records have the known errors."], "members": [{"member": "bare CoSi₂(111), ending in a Si–Co–Si trilayer", "note": "3d5/2 of I in HI, bonded to H, and to Co of the surface; counted from free HI's I bonded to H; its sort is unchecked against measurements", "r²SCAN": -1.46, "RPBE": -1.73, "PBEsol": -1.59}, {"member": "bare NiSi(010), in the setting Pnma, whose b is the shortest axis", "note": "3d5/2 of I in HI, bonded to H, and to Ni of the surface; counted from free HI's I bonded to H; its sort is unchecked against measurements", "r²SCAN": -1.94, "RPBE": -2.2, "PBEsol": -2.03}, {"member": "bare RuAl(110)", "note": "3d5/2 of I in HI, bonded to H, and to 2 Ru of the surface; counted from free HI's I bonded to H; its sort is unchecked against measurements", "r²SCAN": -1.79, "RPBE": -2.01, "PBEsol": -1.8}], "agreement": {"margin": 0.1, "all methods": {"on_each_member's_sign": {"agree": 3, "disagree": 0}, "on_each_pair's_order": {"agree": 3, "disagree": 0}}, "RPBE against r²SCAN": {"on_each_member's_sign": {"agree": 3, "disagree": 0}, "on_each_pair's_order": {"agree": 3, "disagree": 0}, "mean_difference": -0.25, "mean_absolute_difference_as_percent_of_the_mean_size": 14.5, "mean_absolute_difference_in_changes_between_members_as_percent_of_their_mean_size": 10.4}, "PBEsol against r²SCAN": {"on_each_member's_sign": {"agree": 3, "disagree": 0}, "on_each_pair's_order": {"agree": 3, "disagree": 0}, "mean_difference": -0.0767, "mean_absolute_difference_as_percent_of_the_mean_size": 4.4, "mean_absolute_difference_in_changes_between_members_as_percent_of_their_mean_size": 25.0}}}, {"quantity": "shift from the substrate's own line, of a surface atom that the species has changed, in eV", "methods_and_checks": ["Plane-wave PAW DFT in VASP 6.6.1, as the difference of total energies with and without a core hole, corrected on a surface for the hole's periodic images. Each functional takes the same structure, which r²SCAN+rVV10 in our DFT code relaxed, mostly from a learned potential's proposal. Each element's binding energies are tied to one measured line, so the functionals' agreement on their size shows little, and it's their changes between members that test them. The runs have a frozen core, and on our test molecules r²SCAN's 2p shifts of Al, Si, P and S were on average 6 to 7% larger than all-electron PySCF's, by up to 0.6 eV, and some metals' were off by as large a share or more. A small shift whose initial- and final-state parts nearly cancel can be off by a larger one. A member with unlike atoms of an element gives the sort that its note names. Unless the quantity names an element, that atom can be of another element from one member to the next, as the one that binds comes first. Outside metals each face has its own zero, its vacuum level, so a change of binding energy between faces includes that of their potentials, and spectra wouldn't show it as it stands. Members can differ in their site and coverage, and their own records have the known errors."], "members": [{"member": "bare CoSi₂(111), ending in a Si–Co–Si trilayer", "note": "2p3/2 of surface Co bonded to 7 Si, and to I of the species; its sort is unchecked against measurements", "r²SCAN": -0.31, "RPBE": -0.31, "PBEsol": -0.29}, {"member": "bare NiSi(010), in the setting Pnma, whose b is the shortest axis", "note": "2p3/2 of surface Ni bonded to 5 Si, and to I of the species; its sort is unchecked against measurements", "r²SCAN": -0.99, "RPBE": -0.94, "PBEsol": -0.92}, {"member": "bare RuAl(110)", "note": "3d5/2 of surface Ru bonded to 6 Al and 4 Ru, and to I of the species; its sort is unchecked against measurements", "r²SCAN": -0.03, "RPBE": -0.03, "PBEsol": -0.02}], "agreement": {"margin": 0.1, "all methods": {"on_each_member's_sign": {"agree": 2, "disagree": 0, "too_close_to_tell": 1}, "on_each_pair's_order": {"agree": 3, "disagree": 0}}, "RPBE against r²SCAN": {"on_each_member's_sign": {"agree": 2, "disagree": 0, "too_close_to_tell": 1}, "on_each_pair's_order": {"agree": 3, "disagree": 0}, "mean_difference": 0.0167, "mean_absolute_difference_as_percent_of_the_mean_size": 3.8, "mean_absolute_difference_in_changes_between_members_as_percent_of_their_mean_size": 5.2}, "PBEsol against r²SCAN": {"on_each_member's_sign": {"agree": 2, "disagree": 0, "too_close_to_tell": 1}, "on_each_pair's_order": {"agree": 3, "disagree": 0}, "mean_difference": 0.0333, "mean_absolute_difference_as_percent_of_the_mean_size": 7.5, "mean_absolute_difference_in_changes_between_members_as_percent_of_their_mean_size": 6.2}}}]}